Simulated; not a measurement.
{"property": "core-level binding energies and their shifts (XPS)", "surface": "bare Co(0001)", "species": "BuSH (butanethiol), adsorbed whole. Its S is bonded to 2 Co of the surface.", "structure_from": "r²SCAN+rVV10 in our DFT code relaxed it, after a search with a learned potential. It's the lowest structure found in which the adsorbate stays whole, but the search also met a lower product of a reaction. In that functional it lies at -1.60 eV from the clean slab and the free adsorbate.", "series": ["Core levels after adsorption of H2S and the thiols, RSH, on bare Co(0001), changing the group R", "Core levels after adsorption of butyl compounds, BuX, on bare Co(0001), changing the head group X", "Core levels after adsorption of BuSH on the close-packed faces of bare metals, changing the metal", "Core levels after adsorption of BuSH on the metals, nitrides and oxides that meet in selective deposition, changing the surface"], "slab": "The slab was cut from the bulk crystal, with 4 atomic layers. The lowest 2 are held at the bulk's places. Here its cell has 64 Co, 4 C, S and 10 H in all, on 0.84 nm², which makes 1.19 of the added species per nm².", "definition": "A binding energy is the energy that takes one electron out of that atom's core shell, with the other electrons relaxed and the nuclei held, as in the main line of an X-ray photoelectron spectrum (XPS). It counts from the Fermi level. For a shift from a gas, the clean face's work function is added. A shift is this line less the other, so that a positive one is a higher binding energy. Its initial-state part is the change in the depth of the shell's Kohn–Sham level without a hole, and its final-state part is the rest, which is negative where the hole is better screened. Satellites, multiplets and vibrations are left out.", "method": "Plane-wave PAW DFT in VASP 6.6.1, in r²SCAN, RPBE and PBEsol, all on that one structure, with a cutoff of 450 eV, real-space projectors, Gaussian smearing of 0.15 eV, a shifted 3×3 mesh, and the Coulomb kernel cut off across the vacuum. The PAW files are Co, C, S_GW and H. Each energy is the difference of two self-consistent total energies, with and without the hole (ΔSCF). The hole is spherical and has no spin, and the rest of the core is frozen. The runs are spin-polarised, with a free moment. The electron goes to the Fermi level. Our own classical correction, for a charge and its mirror image with the calculated dipole, takes out the repulsion of the hole's periodic images. Charges are Bader's, from critic2, and count the hole's own. They're only a rough guide to a shift, since a hole makes its atom's basin swell, and the border between two atoms of one element moves easily. So a species' gain of Bader electrons overstates what the hole draws from the slab, most of all where its atom is bonded to the surface. A bond here is a distance within about 0.4 Å of the sum of two covalent radii.", "scale": "The calculation gives only differences, so each functional is made to match one measured line of each element, which no shift depends on: S 2p3/2 at 170.2 eV in H2S gas (as given by Jolly, 1980); C 1s at 290.84 eV in CH4 gas (as given by Wang and Chong, 2025); Co 2p3/2 at 778.06 eV from the Fermi level in CoTe₂ (as given by Shelke et al., 2025).", "known_errors": "Our lab check was on faces of metals, clean and with atoms or small molecules. r²SCAN missed 19 measured shifts of the substrate's own top atoms by 0.07 eV on average, or 20% of their mean size (RPBE by 0.06 eV and PBEsol by 0.06 eV), and by 0.1 at most, and had the right sign in 15 of the 15 of 0.2 eV or more. It missed 34 binding energies by 0.20 eV on average, or 0.05% (RPBE by 0.26 eV and PBEsol by 0.27 eV), and by 0.7 at most. In a change of those from one species or surface to another it missed by 0.29 eV, or 23% of the changes' mean size. That met our own marks. It had no case like this one, with such a species on this sort of substrate, so these values' errors may be larger. The scale of Co is set in a metallic crystal, and carries over to other materials less well. On such scales r²SCAN's binding energies of gases were off from measurements by -0.1 to +0.1 eV for Sn, -1.2 to -0.3 eV for Ti, -1.1 to -0.3 eV for Cr, +0.3 to +0.4 eV for Fe and +0.2 to +0.9 eV for Co (at most 0.3%), and no other element was tested. A distance between such a line and another element's has that error too, and shifts between like compounds should be surer. On the molecules by which we chose the PAW files, r²SCAN's shifts differed on average from those of all-electron PySCF, whose whole core relaxes, by 0.29 eV for S (6%; 6 molecules; 0.05 eV in the final-state part alone), 0.05 eV for C (1%; 10 molecules; 0.03 eV in the final-state part alone) and 0.04 eV for Co (5%; 2 molecules; 0.17 eV in the final-state part alone). In tests on Al, Cu or Ru, a line moved by 0.02 eV on average and 0.07 at most with the holes twice as far apart, at the same coverage (6 holes, in PBEsol); by 0.01 eV on average and 0.02 at most with a finer k-mesh (6 holes, in PBEsol); by 0.04 eV on average and 0.14 at most with a cutoff of 600 eV and exact projectors (6 holes, in r²SCAN). At the top of a tall species the holes' distance moved one by 0.11 eV. No thicker slab of a metal was tested. No shift of a surface species from a free molecule was checked against measurements, and such a one also has the error of the face's vacuum level. The lines are for this coverage, and include the field of the species in the other cells. In three PBEsol tests outside metals, a quarter of the coverage moved a line by 0.14 to 0.37 eV, or 14 to 27% of the species' change to the vacuum level. A line also depends on its structure: bonds 0.02 Å shorter moved one molecule's Hf 4f by 0.22 eV.", "substrate": {"about": "Its own lines are of a hole in a supercell of 36 atoms of the bulk crystal, at the slab's calculated lattice. The scales' crystals have lattices of their own, so even a pure metal's line can differ a little from the one that sets its scale.", "binding_energy_eV": {"Co 2p3/2": {"r²SCAN": 778.42, "RPBE": 778.29, "PBEsol": 778.35}}, "clean_face's_work_function_eV": {"r²SCAN": 5.01, "RPBE": 4.78, "PBEsol": 5.1}, "work_function_with_the_species_in_r²SCAN_eV": 3.65}, "lines": [{"line": "S 2p3/2", "atom": "S1", "which_is": "S in BuSH, bonded to H and C, and to 2 Co of the surface", "atoms_like_it_with_itself": 1, "bond_lengths_ang": {"H": [1.36], "C": [1.85], "surface Co": [2.19, 2.23]}, "height_over_the_clean_face's_outermost_heavy_atom_ang": 1.9, "binding_energy_eV": {"r²SCAN": 163.83, "RPBE": 163.78, "PBEsol": 163.77}, "shifts": [{"from": "free BuSH's S bonded to H and C", "eV": {"r²SCAN": -0.2, "RPBE": -0.45, "PBEsol": -0.21}, "initial-state_part_in_r²SCAN_eV": 3.01, "final-state_part_in_r²SCAN_eV": -3.21}], "in_r²SCAN": {"bader_charge_without_and_with_the_hole_e": [-0.13, -0.26], "species'_gain_of_bader_electrons_with_the_hole": 0.76, "correction_for_the_hole's_images_already_included_eV": -0.01}}, {"line": "C 1s", "atom": "C2", "which_is": "C in BuSH, bonded to 2 H, C and S", "atoms_like_it_with_itself": 1, "bond_lengths_ang": {"H": [1.09, 1.09], "C": [1.52], "S": [1.85]}, "height_over_the_clean_face's_outermost_heavy_atom_ang": 3.2, "binding_energy_eV": {"r²SCAN": 285.08, "RPBE": 285.01, "PBEsol": 285.01}, "shifts": [{"from": "free BuSH's C bonded to 2 H, C and S", "eV": {"r²SCAN": -1.19, "RPBE": -1.41, "PBEsol": -1.21}, "initial-state_part_in_r²SCAN_eV": 1.54, "final-state_part_in_r²SCAN_eV": -2.73}], "in_r²SCAN": {"bader_charge_without_and_with_the_hole_e": [-0.11, -1.08], "species'_gain_of_bader_electrons_with_the_hole": 0.69, "correction_for_the_hole's_images_already_included_eV": -0.05}}, {"line": "C 1s", "atom": "C3", "which_is": "C in BuSH, bonded to 2 H and 2 C", "atoms_like_it_with_itself": 2, "bond_lengths_ang": {"H": [1.1, 1.1], "C": [1.52, 1.52]}, "height_over_the_clean_face's_outermost_heavy_atom_ang": 3.8, "doubt": "With a hole in every cell the work function is under 2 eV, so the species probably draws too many electrons. In one such test, putting the holes twice as far apart cut those by 30%, and the line by 0.11 eV.", "binding_energy_eV": {"r²SCAN": 285.06, "RPBE": 285.07, "PBEsol": 284.95}, "shifts": [{"from": "free BuSH's C bonded to 2 H and 2 C (the mean of 2 such atoms, at 290.67 eV in r²SCAN)", "eV": {"r²SCAN": -0.6, "RPBE": -0.77, "PBEsol": -0.67}, "initial-state_part_in_r²SCAN_eV": 1.05, "final-state_part_in_r²SCAN_eV": -1.65}], "in_r²SCAN": {"bader_charge_without_and_with_the_hole_e": [0.04, -1.08], "species'_gain_of_bader_electrons_with_the_hole": 0.42, "range_of_the_like_atoms'_initial-state_shifts_from_this_one_eV": [0.0, 0.29], "correction_for_the_hole's_images_already_included_eV": -0.19}}, {"line": "C 1s", "atom": "C4", "which_is": "C in BuSH, bonded to 3 H and C", "atoms_like_it_with_itself": 1, "bond_lengths_ang": {"H": [1.09, 1.09, 1.1], "C": [1.52]}, "height_over_the_clean_face's_outermost_heavy_atom_ang": 3.9, "doubt": "With a hole in every cell the work function is under 2 eV, so the species probably draws too many electrons. In one such test, putting the holes twice as far apart cut those by 30%, and the line by 0.11 eV.", "binding_energy_eV": {"r²SCAN": 284.98, "RPBE": 284.97, "PBEsol": 284.81}, "shifts": [{"from": "free BuSH's C bonded to 3 H and C", "eV": {"r²SCAN": -0.65, "RPBE": -0.85, "PBEsol": -0.76}, "initial-state_part_in_r²SCAN_eV": 0.95, "final-state_part_in_r²SCAN_eV": -1.6}], "in_r²SCAN": {"bader_charge_without_and_with_the_hole_e": [0.01, -1.1], "species'_gain_of_bader_electrons_with_the_hole": 0.4, "correction_for_the_hole's_images_already_included_eV": -0.19}}, {"line": "Co 2p3/2", "atom": "Co5", "which_is": "surface Co bonded to 9 Co, and to S of the species", "atoms_like_it_with_itself": 2, "bond_lengths_ang": {"Co": "2.43 to 2.54", "species S": [2.23]}, "height_over_the_clean_face's_outermost_heavy_atom_ang": 0.1, "doubt": "The atom has a moment, so its measured line is split by the hole's spin, and this is only about the mean of those parts.", "binding_energy_eV": {"r²SCAN": 778.32, "RPBE": 778.16, "PBEsol": 778.21}, "shifts": [{"from": "the substrate's own line", "eV": {"r²SCAN": -0.1, "RPBE": -0.13, "PBEsol": -0.14}, "initial-state_part_in_r²SCAN_eV": -0.19, "final-state_part_in_r²SCAN_eV": 0.09}], "in_r²SCAN": {"bader_charge_without_and_with_the_hole_e": [0.04, -0.04], "moment_without_and_with_the_hole_muB": [1.68, 0.44], "correction_for_the_hole's_images_already_included_eV": 0.0}}], "agreement_of_the_functionals": {"shifts_whose_sign_they_agree_on": 4, "shifts_whose_sign_they_disagree_on": 0, "other_shifts_within_0.1_eV_of_zero_in_one_or_more": 1, "their_mean_span": "0.18 eV, or 33% of the shifts' mean size"}, "clean_face's_top_atoms'_binding_energies_in_r²SCAN_eV": ["Co bonded to 9 Co, 0.0 Å deep: 778.28", "Co bonded to 12 Co, 1.9 Å deep: 778.47"], "structure": {"about": "In Å, with z along the outward normal. The atoms with lines are numbered, and the rest of the species and the slab's nearest atoms follow.", "cell_ang": [[9.853, 0.0, 0.0], [-4.927, 8.533, 0.0], [0.0, 0.0, 21.0]], "atoms": ["S1 0.00 0.00 0.00", "C2 1.24 0.41 1.31", "C3 1.77 -2.05 1.84", "C4 2.90 -3.07 1.98", "Co5 -0.62 1.17 -1.79", "C 2.30 -0.67 1.48", "H 3.46 -3.14 1.05", "H 3.59 -2.78 2.78", "H 2.51 -4.06 2.21", "H 1.19 -1.99 2.77", "H 1.08 -2.39 1.06", "H 3.00 -0.32 2.25", "H 2.88 -0.74 0.55", "H 1.67 1.35 0.98", "H 0.66 0.58 2.22", "H -0.88 -0.65 0.80", "Co 0.64 -1.03 -1.83", "Co -1.84 3.27 -1.93", "Co 0.62 3.28 -1.93", "Co -3.08 1.14 -1.93", "Co -0.60 -0.27 -3.80", "Co -1.84 1.84 -3.83", "Co 0.60 1.85 -3.84", "Co 1.87 1.15 -1.95", "Co 3.09 -1.00 -1.93", "Co -1.89 -1.02 -1.94", "Co -0.61 5.40 -1.92", "Co 1.85 -3.13 -1.94", "Co 4.32 1.14 -1.93", "Co -0.62 3.99 -3.85", "Co -3.08 -0.28 -3.86", "Co -0.61 -3.14 -1.93", "Co 1.84 -0.29 -3.84"]}, "run_times": ["the ground state of a slab in VASP, in PBEsol and then RPBE and then r²SCAN (79 atoms): 5,589 s on 16 vCPUs (AMD EPYC).", "a core hole of a slab in VASP, in PBEsol and then RPBE and then r²SCAN, 5 runs (79 atoms): 3,684 to 7,027 s each on 16 vCPUs (AMD EPYC, Intel Xeon)."]}